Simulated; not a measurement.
{"formula": "BeTe0.892Se0.108", "space_group": "F-43m", "property": "random alloy", "of": {"alloy": "BeTe1-xSex", "x": 0.108}, "method": {"name": "r²SCAN on a special quasirandom cell of 130 atoms, at 0 K and without the entropy of mixing; the gap is HSE06's without spin–orbit coupling, self-consistent on one k-point, plus what a dense mesh adds in the end members, and with degenerate band edges averaged", "program": "The DFT code, and icet 4.0 for the arrangement", "known_error": "In our tests on 14 alloys of tetrahedral semiconductors, the gap (with spin–orbit coupling, where that was calculated) was on average 0.2 eV narrower than the measured one (mostly at low temperature); and outside the nitrides the bowing was on average 0.1 eV off, and usually too small."}, "notes": ["The distances are means over each shared site's 4 nearest atoms.", "The formation energy is relative to hcp Be, trigonal Te and trigonal Se."], "structure": {"cell": {"a": 5.605}, "sites": [["Be", "4a", 0, 0, 0], [{"Te": 0.892, "Se": 0.108}, "4c", 0.25, 0.25, 0.25]], "relaxed_in": "r²SCAN", "starting_structure": "one between the relaxed BeTe and BeSe, both begun in the structure of BeTe, which is a calculated one from the Materials Project"}, "values": {"band_gap_eV": 2.71, "band_gap_with_spin_orbit_eV": 2.44, "gap_type": "indirect", "valence_top_at": "Γ", "conduction_bottom_at": "X", "bowing_at_this_x_eV": 0.71, "end_members_gaps_in_this_structure_eV": {"BeTe": 2.7, "BeSe": 3.49}, "mixing_energy_meV_per_atom": 12.5, "interaction_parameter_eV_per_shared_site": 0.26, "formation_energy_eV_per_atom": -0.504, "density_g_per_cm3": 4.96, "volume_Å3_per_atom": 22.01, "volume_above_vegards_law_percent": 0.0, "mean_nearest_neighbour_distances_Å": {"Be–Te": 2.44, "Be–Se": 2.3}}, "ground_state": {"method": "r²SCAN", "program": "dft", "energy_above_hull_meV_per_atom": 12}, "notes_on_the_results": {"notes": ["The gap with spin–orbit coupling is HSE06's, less the 0.27 eV that the coupling takes from r²SCAN's gap in this cell.", "The structure is the supercell's average, in BeTe's symmetry, and the atoms lie up to 0.19 Å from its sites. A learned potential took the relaxation's first steps, and DFT finished it."]}, "run_times": {"this_property": ["r²SCAN single point, 3 runs (2 atoms): from 3 s (5×5×5 k-mesh) to 4 s (9×9×9 k-mesh) on 4 vCPUs (Intel Xeon), summing to 11 s.", "r²SCAN relaxation (2 atoms, 6×6×6 k-mesh, 4 steps): 5 s on 4 vCPUs (Intel Xeon).", "r²SCAN single point with band energies, 2 runs (2 atoms, 6×6×6 k-mesh): 4 s (bands at 5 k-points) and 6 s (bands at 52 k-points) on 4 vCPUs (Intel Xeon).", "r²SCAN+SOC single point with band energies, 2 runs (2 atoms, 5×5×5 k-mesh): 4 s (bands at 9 k-points) and 5 s (with a search for the band edges over many further k-points) on 4 vCPUs (Intel Xeon).", "The learned potential PET-MAD, first guess at the structure, which DFT may not use (2 atoms): 9 s on 4 vCPUs (AMD EPYC).", "r²SCAN single point, 4 runs (2 atoms): from 4 s (7×7×7 k-mesh, spin-polarised) to 9 s (520 k-points) on 4 vCPUs (AMD EPYC), summing to 25 s.", "r²SCAN relaxation (2 atoms, 7×7×7 k-mesh, 4 steps): 5 s on 4 vCPUs (AMD EPYC).", "r²SCAN relaxation (130 atoms, 2×2×2 k-mesh, 4 steps): 2.4 min on 16 vCPUs (AMD EPYC).", "r²SCAN single point with band energies, 4 runs (2 atoms): from 3 s (7×7×7 k-mesh, bands at 68 k-points) to 6 s (65 k-points, bands at 2 k-points) on 4 vCPUs (AMD EPYC), summing to 18 s.", "r²SCAN single point with band energies (130 atoms, 1 k-point, bands at 4 k-points): 47 s on 16 vCPUs (AMD EPYC).", "The learned potential PET-MAD, relaxations of the shaken end members, with the choice of their supercell (130 atoms): 77 s on 4 vCPUs (AMD EPYC).", "HSE06 single point with band energies, 4 runs (2 atoms, bands at 2 k-points): from 5 s (6×6×6 k-mesh) to 10 s (65 k-points) on 16 vCPUs (AMD EPYC), summing to 28 s.", "icet and the learned potential PET-MAD, search for a special quasirandom structure, and its relaxation to start DFT from (130 atoms): 50 s on 4 vCPUs (AMD EPYC).", "r²SCAN+SOC single point with band energies, 2 runs (2 atoms, 65 k-points, bands at 2 k-points): 7 to 9 s each on 4 vCPUs (AMD EPYC).", "r²SCAN+SOC single point with band energies (130 atoms, 1 k-point, bands at 2 k-points): 2.5 min on 16 vCPUs (AMD EPYC).", "HSE06 single point with unfolded bands (130 atoms, 1 k-point, bands at 2 k-points): 33 min on 32 vCPUs (AMD EPYC).", "Together these used 20 vCPU-hours.", "Of these, the runs added for a random alloy's supercell (methods run: r²SCAN, a learned potential, HSE06, r²SCAN+SOC) used 20 vCPU-hours.", "A calculation may also rest on runs that weren't added for it.", "Its runs, timed or not, include those on its pure end members."]}}